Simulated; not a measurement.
{"formula": "CaAu2Ga2", "space_group": "I4/mmm", "property": "electric field gradients and quadrupole couplings", "method": {"name": "r²SCAN", "program": "dft", "known_error": "These runs use's own PAW data, which differ from the ground state's."}, "notes": ["The gradients are for atoms at rest. Vzz is the tensor's principal value of largest size. A coupling is the size of eQVzz/h, for the isotope's tabulated quadrupole moment Q (Stone, IAEA, INDC(NDS)-0833, 2021).", "Spin–orbit coupling is left out, which can move the gradients at and beside Au. In our tests it moved some heavy elements' by next to nothing, and Bi's in Bi₂Se₃ by over half."], "caution": "Some of these results are doubtful; see the notes after them.", "structure": {"cell": {"a": 4.209, "c": 11.562}, "sites": [["Ca", "2a", 0, 0, 0], ["Au", "4e", 0, 0, 0.3818], ["Ga", "4d", 0, 0.5, 0.25]], "relaxed_in": "r²SCAN", "starting_structure": "a calculated one from the Open Quantum Materials Database"}, "values": {"sites": {"Ca": {"Vzz_1e21_V_per_m2": 2.32, "asymmetry": 0.0, "isotope": "43Ca", "quadrupole_coupling_size_MHz": 2.29, "highest_NQR_line_MHz": 0.49}, "Au": {"Vzz_1e21_V_per_m2": -11.3, "asymmetry": 0.0, "Vzz_axis": "along c (towards a neighbouring Au)", "isotope": "197Au", "quadrupole_coupling_size_MHz": 150, "highest_NQR_line_MHz": 75.0}, "Ga": {"Vzz_1e21_V_per_m2": -2.69, "asymmetry": 0.0, "isotope": "69Ga", "quadrupole_coupling_size_MHz": 11.1, "highest_NQR_line_MHz": 5.55}}}, "ground_state": {"method": "r²SCAN", "program": "dft", "energy_above_hull_meV_per_atom": 28, "magnetic_order": "none"}, "notes_on_the_results": {"notes": ["By Löwdin's projections in the DFT code, Au's d orbitals hold 9.59 electrons, and dxy + dx²−y² − (dxz + dyz)/2 − dz² is −0.02, with z along the axis of Vzz. These counts move charge from anions to cations, so they compare only between sites with like neighbours, and to about 0.03 electron. A positive imbalance makes Vzz more positive, but uneven p orbitals, which aren't counted, often outweigh it.", "The gradient at Au is less sure than the known error says. Those of linear gold(I) were 11 to 38% too small, and those of square-planar gold(III) up to 1.9 mm/s off, most of all where the measured one is near zero.", "At Ca and Ga, a coarser mesh of k-points may change the gradient by up to a quarter, or by 0.04 × 10²¹ V/m² where it is small.", "The remaining notes are on the crystal's structure and ground state.", "The crystal lies 28 meV per atom above another structure of this formula, one built by analogy with a form of SrAu₂Ga₂, in space group P4/nmm."]}, "run_times": {"this_property": ["r²SCAN single point with electric field gradients (5 atoms, 4,000 k-points): 32 s on 4 vCPUs (Intel Xeon).", "r²SCAN single point with electric field gradients on a coarser k-mesh as a check (5 atoms, 1,944 k-points): 27 s on 4 vCPUs (Intel Xeon).", "r²SCAN single point (5 atoms, 864 k-points): 13 s on 4 vCPUs (AMD EPYC).", "Together these used 4.8 vCPU-minutes."]}}